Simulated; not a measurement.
{"material": "amorphous Si₇₀Al₁₃Zr₉Y₈ oxynitride with 38% N", "family": "silicate glasses and oxynitrides", "design": {"base": "Si", "second": "Y", "second_percent": 8, "third": "Al", "third_percent": 13, "fourth": "Zr", "fourth_percent": 9, "nitrogen": 38}, "nominal_atomic_percent": {"Al": 5.01, "N": 23.34, "O": 38.08, "Si": 27.0, "Y": 3.09, "Zr": 3.47}, "method": "One cell of this glass, which learned potentials quenched from the melt and DFT then relaxed. One cell's values scatter about the glass's. Springs kept the hot anions from pairing. So fast a quench leaves more disorder than a real glass has, and the composition may really crystallise or unmix. VASP then calculated the cells in r²SCAN+rVV10 at one k-point, without spin. A learned potential proposes how the ions follow a strain or a field, and directions in which it slides are pinned. That can leave one cell's modulus a fifth too high. The moduli are Voigt's averages, an upper bound. Neighbours are counted within 1.32 times the cation's usual distance to its three nearest anions, and their means are over the cations. The mean bond length averages each kind of bond's median. The formation energy is from the elements' crystals and molecules, with no correction. The electrons' responses are plain r²SCAN's. The spectrum is of independent electrons on a finer mesh, with the empty bands raised by HSE06's shift. Tauc's line is fitted where α is 30,000 to 200,000 per cm, and no gap is given where it ends well below the cells' lowest transitions. The index is at 633 nm, from ε∞ in a finite field, with that spectrum's dispersion.", "check_against_measurements": {"summary": "Against measurements on dense films and bulk glasses of oxides and oxynitrides, this method's mean error, and its root-mean-square error in a change, were: density 1% low and 5% (45 cases); Young's modulus 18% low and 21% (29 cases); index 1% high and 3% (34 cases); dielectric constant κ 3% low and 37% (76 cases); Tauc gap 13% low and 23% (31 cases, and 1 with no value). Over amorphous materials of all sorts, they were 1% high and 2% for 50 bond lengths, and 1% high and 13% for 53 coordination numbers. No formation energy or thermal conductivity was compared.", "properties": {"density": {"bar": "met", "least_change_taken_as_resolved": "12%"}, "Young's modulus": {"bar": "missed, with an error in a change of 21% (23% among films), against a bar of 11% and 64% for predicting no change", "least_change_taken_as_resolved": "26%"}, "refractive index": {"bar": "missed, with an error in a change of 4.1% among films, against a bar of 3.5% and 19% for predicting no change", "least_change_taken_as_resolved": "7%"}, "dielectric constant κ": {"bar": "missed, with an error in a change of 37% (45% among films), against a bar of 15% and 90% for predicting no change", "least_change_taken_as_resolved": "45%"}, "Tauc gap": {"bar": "missed, with an error in a change of 23%, against a bar of 9% and 39% for predicting no change", "least_change_taken_as_resolved": "26%"}, "mean bond length": {"bar": "missed, with an error in a change of 2.7% among films, against a bar of 2% and 22% for predicting no change", "least_change_taken_as_resolved": "4%"}, "mean coordination number": {"bar": "missed, with an error in a change of 13% (15% among films), against a bar of 10% and 69% for predicting no change", "least_change_taken_as_resolved": "17%"}}}, "atoms_in_the_cell": {"Al": 5, "N": 22, "O": 37, "Si": 26, "Y": 3, "Zr": 3}, "density_g_per_cm3": 3.302, "youngs_modulus_gpa": 160.632, "mean_coordination": 4.432, "mean_bond_length_angstrom": 1.835, "formation_energy_ev_per_atom": -2.367, "static_dielectric_constant": 8.309, "refractive_index": 1.838, "tauc_gap_ev": 4.42, "bulk_modulus_gpa": 117.035, "shear_modulus_gpa": 63.179, "electronic_dielectric_constant": 3.298, "hse06_gap_between_levels_at_gamma_ev": 4.519, "failures": [], "structure_from_the_learned_potential": {"cubic_cell_side_angstrom": 10.537, "positions_angstrom": {"Al": [[9.819, 8.795, 0.61], [8.848, 1.657, 7.502], [8.585, 4.975, 7.004], [7.894, 7.922, 8.209], [7.514, 1.51, 4.496]], "N": [[1.135, 1.763, 9.854], [0.825, 7.756, 7.839], [7.501, 8.467, 6.44], [6.262, 0.146, 4.686], [0.913, 9.741, 0.324], [9.262, 3.114, 4.398], [4.879, 4.975, 7.508], [4.585, 7.341, 2.789], [4.521, 4.032, 2.627], [10.4, 1.535, 2.114], [0.15, 2.122, 7.176], [2.82, 6.528, 6.603], [7.306, 7.842, 3.802], [8.793, 10.407, 0.597], [4.077, 1.971, 4.694], [5.626, 0.616, 10.413], [0.672, 5.568, 9.568], [7.731, 5.579, 5.494], [9.265, 7.494, 1.861], [1.255, 2.886, 4.734], [3.735, 9.472, 4.614], [3.132, 9.17, 7.654]], "O": [[3.879, 9.437, 0.557], [5.403, 6.894, 5.612], [7.344, 4.759, 8.572], [5.28, 5.223, 10.107], [6.581, 3.256, 4.412], [7.331, 9.295, 9.184], [8.115, 0.74, 6.111], [7.498, 1.431, 8.864], [8.502, 5.311, 0.315], [7.801, 1.401, 2.78], [2.271, 6.862, 4.086], [9.284, 9.792, 3.173], [9.86, 7.492, 4.54], [1.356, 8.999, 5.594], [0.542, 4.129, 2.448], [2.363, 0.782, 1.575], [2.237, 8.735, 2.463], [6.264, 9.232, 1.668], [4.985, 2.631, 8.752], [2.833, 4.241, 9.235], [9.406, 0.115, 8.45], [6.27, 7.158, 8.58], [6.687, 6.676, 1.508], [9.43, 7.907, 9.662], [6.914, 3.14, 0.059], [8.5, 3.245, 6.752], [3.065, 6.99, 9.351], [5.752, 10.427, 7.293], [10.446, 4.813, 6.412], [9.334, 3.344, 9.359], [8.096, 5.021, 2.848], [4.096, 4.618, 5.034], [9.041, 6.484, 7.856], [2.378, 0.693, 6.291], [2.895, 3.062, 7.028], [2.771, 5.631, 1.02], [4.686, 0.538, 2.562]], "Si": [[10.369, 6.835, 8.836], [0.081, 2.831, 3.262], [6.136, 1.991, 9.711], [3.949, 3.688, 8.121], [2.781, 9.645, 6.024], [8.969, 0.537, 2.148], [4.696, 0.352, 4.178], [6.854, 10.085, 6.173], [8.059, 4.078, 9.94], [2.383, 9.715, 1.214], [5.908, 5.602, 8.693], [4.292, 5.845, 6.151], [7.03, 7.184, 5.377], [8.28, 6.137, 1.67], [8.209, 0.046, 9.583], [2.61, 2.176, 5.615], [2.525, 7.589, 7.895], [2.294, 5.666, 9.99], [7.957, 4.357, 4.316], [0.919, 1.008, 0.805], [8.976, 8.203, 3.399], [3.259, 8.099, 3.554], [4.889, 3.42, 4.143], [10.312, 3.216, 5.876], [5.17, 10.355, 1.224], [6.162, 7.899, 2.566]], "Y": [[2.344, 4.818, 3.227], [1.022, 0.061, 8.285], [5.093, 9.325, 8.919]], "Zr": [[4.818, 5.586, 1.457], [0.835, 7.086, 5.748], [0.734, 3.367, 8.791]]}}, "structure_relaxed_by_dft": {"cubic_cell_side_angstrom": 10.505, "positions_angstrom": {"Al": [[9.782, 8.775, 0.61], [8.834, 1.656, 7.491], [8.571, 4.968, 6.979], [7.886, 7.908, 8.196], [7.499, 1.516, 4.486]], "N": [[1.149, 1.762, 9.824], [0.828, 7.757, 7.848], [7.499, 8.45, 6.426], [6.254, 0.137, 4.669], [0.905, 9.715, 0.317], [9.225, 3.104, 4.379], [4.874, 4.952, 7.465], [4.566, 7.3, 2.782], [4.515, 3.996, 2.599], [10.368, 1.529, 2.109], [0.159, 2.103, 7.145], [2.808, 6.512, 6.6], [7.281, 7.819, 3.784], [8.761, 10.385, 0.6], [4.065, 1.964, 4.686], [5.611, 0.614, 10.38], [0.669, 5.54, 9.544], [7.704, 5.568, 5.48], [9.248, 7.471, 1.858], [1.245, 2.872, 4.71], [3.716, 9.436, 4.603], [3.129, 9.152, 7.635]], "O": [[3.868, 9.4, 0.549], [5.384, 6.893, 5.598], [7.337, 4.726, 8.537], [5.267, 5.184, 10.06], [6.555, 3.245, 4.414], [7.299, 9.267, 9.166], [8.097, 0.756, 6.096], [7.471, 1.437, 8.83], [8.494, 5.29, 0.306], [7.758, 1.416, 2.764], [2.253, 6.845, 4.105], [9.253, 9.776, 3.17], [9.813, 7.47, 4.539], [1.325, 8.986, 5.6], [0.526, 4.127, 2.432], [2.358, 0.774, 1.58], [2.224, 8.694, 2.454], [6.248, 9.198, 1.644], [4.958, 2.611, 8.712], [2.836, 4.23, 9.214], [9.372, 0.108, 8.43], [6.265, 7.128, 8.544], [6.67, 6.659, 1.483], [9.377, 7.882, 9.636], [6.886, 3.132, 0.067], [8.502, 3.245, 6.731], [3.063, 6.978, 9.343], [5.738, 10.408, 7.277], [10.434, 4.813, 6.37], [9.316, 3.295, 9.342], [8.052, 4.999, 2.831], [4.072, 4.614, 5.001], [9.027, 6.463, 7.827], [2.376, 0.698, 6.268], [2.868, 3.074, 6.997], [2.764, 5.599, 1.026], [4.671, 0.532, 2.559]], "Si": [[10.34, 6.817, 8.823], [0.081, 2.822, 3.251], [6.11, 1.987, 9.674], [3.934, 3.683, 8.085], [2.764, 9.617, 6.008], [8.931, 0.548, 2.143], [4.685, 0.344, 4.175], [6.844, 10.06, 6.158], [8.047, 4.053, 9.91], [2.373, 9.674, 1.207], [5.899, 5.573, 8.652], [4.271, 5.835, 6.125], [7.013, 7.175, 5.362], [8.262, 6.118, 1.659], [8.172, 0.052, 9.56], [2.596, 2.176, 5.589], [2.525, 7.574, 7.885], [2.29, 5.649, 9.968], [7.924, 4.346, 4.307], [0.917, 1.009, 0.804], [8.946, 8.186, 3.39], [3.247, 8.068, 3.551], [4.868, 3.406, 4.123], [10.28, 3.202, 5.855], [5.153, 10.326, 1.221], [6.134, 7.871, 2.552]], "Y": [[2.332, 4.825, 3.196], [1.025, 0.03, 8.256], [5.077, 9.282, 8.892]], "Zr": [[4.815, 5.546, 1.442], [0.813, 7.069, 5.751], [0.75, 3.348, 8.75]]}}, "run_times": ["melt and quench on the learned potential PET-MAD-S 1.6, 6 runs (96 to 104 atoms): 4,380 to 7,836 s each on 4 vCPUs (AMD EPYC).", "r²SCAN+rVV10 relaxation in VASP, 6 runs (96 to 104 atoms): 225 to 568 s each on 16 vCPUs (AMD EPYC, Intel Xeon).", "r²SCAN response to a field in VASP, 4 runs (96 to 101 atoms): 762 to 1,290 s each on 16 vCPUs (AMD EPYC, Intel Xeon).", "r²SCAN+rVV10 force constants in VASP, 4 runs (96 to 101 atoms): 482 to 624 s each on 16 vCPUs (AMD EPYC, Intel Xeon).", "r²SCAN+rVV10 elastic constants in VASP, 6 runs (96 to 104 atoms): 683 to 1,411 s each on 16 vCPUs (AMD EPYC, Intel Xeon).", "HSE06 levels in VASP, 4 runs (96 to 101 atoms): 118 to 177 s each on 16 vCPUs (AMD EPYC).", "r²SCAN optical spectrum in VASP, 4 runs (96 to 101 atoms): 327 to 617 s each on 16 vCPUs (AMD EPYC, Intel Xeon)."]}